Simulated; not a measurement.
{"formula": "CaAg4In4", "space_group": "I4/m", "property": "orbital make-up of the electronic states", "method": {"name": "r²SCAN, with Löwdin's projections of the states", "program": "our DFT code", "known_error": "In our tests on 61 crystals, our DFT code and VASP agreed within 0.05 eV on a centre and 1 point on a share nine times in ten, but another choice of orbitals often changes a share by 10 to 60% of itself, and typically moves a centre by 0.1 eV, or by 0.3 for an early metal's d and 0.7 for a metal's p."}, "notes": ["Our DFT code projects the states on free atoms' orbitals, made orthogonal by Löwdin's method, and our own script averages over energy, so counts and shares are approximate.", "A shell's centre is the mean energy of the middle 80% of its filled states, over all its element's atoms, and its marks are the means around their 10% and 90% points. Its count includes its share of the bonds, so a formally empty shell has one too.", "Energies are from the Fermi level, and states are counted down to −12 eV, or −17 for In 5s and In 5p. A shell may have gaps between its marks, so its centre is a mean and needn't be a level. Weight in a distant band can pull a mark far out, and the centre too.", "Densities of states are of both spins, and are converged to about 5%, except beside narrow peaks and in dips. Those at the Fermi level are averaged over about 0.1 eV, so beside a steep edge they take in its tail.", "The rest of the states lies in shells that aren't named, such as most elements' outer s, or in no orbital, as between the atoms. Most metals' empty p shells aren't projected on, so their neighbours' counts and shares take in part of that weight.", "The empty d shell of Ca is projected on for the shares, and not for the counts.", "The d shell of Ca is wide enough to take in part of the neighbours' states, so its weight at the Fermi level can be too high.", "These states are calculated without spin–orbit coupling, which would split In 5p."], "values": {"filled_shells": {"Ag 4d": {"electrons_per_atom": 9.8, "centre_eV": -5.07, "lower_mark_eV": -5.8, "upper_mark_eV": -4.2}, "In 5s": {"electrons_per_atom": 1.4, "centre_eV": -5.09, "lower_mark_eV": -8.4, "upper_mark_eV": -1.1}, "In 5p": {"electrons_per_atom": 2.2, "centre_eV": -2.98, "lower_mark_eV": -6.9, "upper_mark_eV": -0.5}}, "states_at_the_fermi_level_per_eV_per_atom": 0.31, "mean_states_per_eV_per_atom_in_ranges_from_the_fermi_level": {"−1.5 to 0 eV": 0.38, "−0.3 to 0 eV": 0.33, "0 to 0.3 eV": 0.3, "0 to 1.5 eV": 0.33}, "shares_at_the_fermi_level_percent": {"In 5p": 51, "In 5s": 13, "Ca 3d": 13, "Ag 4d": 5, "the rest": 18}, "states_at_the_fermi_level_per_eV_per_atom_of_its_element": {"Ca 3d": 0.36, "Ag 4d": 0.037, "In 5s": 0.094, "In 5p": 0.36}}, "structure": {"cell": {"a": 9.233, "c": 4.877}, "sites": [["Ca", "2a", 0, 0, 0], ["Ag", "8h", 0.3034, 0.4001, 0], ["In", "8h", 0.0994, 0.6364, 0]], "relaxed_in": "r²SCAN", "starting_structure": "a calculated one from the Alexandria database"}, "ground_state": {"method": "r²SCAN", "program": "our DFT code", "energy_above_hull_meV_per_atom": 114, "magnetic_order": "none"}, "notes_on_the_results": {"notes": ["Within 1.5 eV of the Fermi level the density of states, per eV and atom and averaged over about 0.1 eV, is highest (0.58) at +1.40 eV. Within 1.5 eV of the Fermi level it is lowest (0.24) at +0.80 eV."]}, "run_times": {"this_property": ["Our DFT code, r²SCAN single point with density of states, 2 runs (9 atoms, 8×8×8 k-mesh, 15×15×15 k-mesh for the density of states): 50 to 65 s each on 16 vCPUs (Intel Xeon).", "Of these, the runs added for the analysis of the shells (methods run: r²SCAN) used 17 vCPU-minutes.", "Of these, the runs added for the analysis of the Fermi level (methods run: r²SCAN) used 13 vCPU-minutes.", "A calculation may also rest on runs that weren't added for it."]}}